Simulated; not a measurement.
{"formula": "Li2MgBr4", "space_group": "Cmmm", "property": "point defect", "of": {"defect": "Se on Br's site", "site": ["Br", "4j", 0, 0.2579, 0.5]}, "method": {"name": "r²SCAN supercell at one k-point, searched from several starting structures in PBEsol, corrected for its size, and set against HSE06's band edges", "program": "VASP 6.6.1, with our DFT code for the band edges and the permittivity, and pydefect 0.10.1 for the correction", "known_error": "Twenty-four acceptors' levels were 0.26 eV from measured ones on average, and mostly too deep; formation energies were 0.5 eV off for Schottky and Frenkel pairs, nearly all in halides, and a like calculation of neutral oxygen vacancies was 0.8 eV off."}, "notes": ["Aligned by the mean electrostatic potential, HSE06's valence-band top lies 0.47 eV below r²SCAN's, and its conduction-band bottom 0.06 eV below r²SCAN's, whose gap is 5.39 eV with the supercell's settings. Unless it is said below, a deep level stays put while those edges move, so its depth changes by that edge's shift.", "The remaining notes are on the crystal's structure and ground state.", "The gap of a halide in r²SCAN is typically 25 to 35% too narrow, by our tests."], "caution": "The crystal's structure or ground state is in some doubt; see the notes after the results.", "values": {"host_band_gap_eV": 5.8, "stable_charges": [3, 1, 0, -1], "transition_levels": [{"charges": "+3/+1", "above_valence_band_eV": 0.83, "below_conduction_band_eV": 4.97}, {"charges": "+1/0", "above_valence_band_eV": 1.39, "below_conduction_band_eV": 4.42}, {"charges": "0/-1", "above_valence_band_eV": 1.97, "below_conduction_band_eV": 3.83}], "formation_energy_with_fermi_level_at_valence_band_top_eV": {"+3": -1.53, "+2": -0.51, "+1": 0.14, "0": 1.52, "-1": 3.5}, "formation_energy_with_fermi_level_in_mid_gap_eV": 0.59, "growth_for_these_energies": {"favours_the_defect": "most", "chemical_potentials_from_elements_at_0_K_eV": {"Se": 0.0, "Br": -1.08}, "in_equilibrium_with": ["solid MgBr₂ from the Materials Project", "solid MgSe₂ from the Materials Project"]}, "unpaired_electrons": {"+3": 0, "+1": 0, "0": 1, "-1": 0}, "capture_of_a_carrier": {"charge_before": 0, "captures": "electron", "zero_phonon_line_eV": 3.83, "relaxation_energy_eV": 1.21, "mean_phonon_energy_meV": 30, "huang_rhys_factor": 40.7, "classical_barrier_to_nonradiative_capture_eV": 1.43, "emission_peak_if_radiative_eV": 2.62, "emission_width_at_300_K_eV": 0.62}}, "structure": {"cell": {"a": 7.791, "b": 11.025, "c": 3.864}, "sites": [["Li", "4e", 0.25, 0.25, 0], ["Mg", "2c", 0.5, 0, 0.5], ["Br", "4g", 0.2615, 0, 0], ["Br", "4j", 0, 0.2579, 0.5]], "relaxed_in": "r²SCAN", "starting_structure": "a calculated one from the Materials Project"}, "ground_state": {"method": "r²SCAN", "program": "our DFT code", "energy_above_hull_meV_per_atom": 2, "magnetic_order": "none"}, "notes_on_the_results": {"notes": ["Charges from +3 to −1 were calculated, in a supercell of 56 atoms whose images lie 11.0 Å apart. There, at one mean-value k-point, away from Γ, VASP relaxed 17 defect structures with PBEsol, and then, with r²SCAN, the best at each charge that the defect held. A relaxation stops, often at its first step in the second functional, once it is predicted to gain under 4 meV more in the first or 8 meV in the second, and that gain is counted. One that runs out of steps may have up to 50 meV left. The size correction (after Kumagai and Oba) uses a static permittivity of 9.3 to 10.4 by axis. Of two sites it is on the one that is lowest at a charge of −1, by 0.04 eV in PBEsol. Its other charges were started only there, and on another site its levels may differ.", "The level (+3/+1) takes more than one electron at once (negative U), and there the charge +2 lies 0.18 eV higher.", "At a charge of −1, it has 4 Li at 2.50 Å and 1 Mg at 2.53 Å, where Br had 1 Mg at 2.67 Å and 4 Li at 2.74 Å. At a charge of 0, with one unpaired electron and 74% of the atoms' spin on one Se, it has 4 Li at 2.66 to 2.97 Å and 1 Mg at 2.68 Å, where Br had 1 Mg at 2.67 Å and 4 Li at 2.74 Å. At a charge of +1, it has 1 Br at 2.41 Å, 3 Li at 2.60 to 2.89 Å and 1 Mg at 2.67 Å, where Br had 1 Mg at 2.67 Å and 4 Li at 2.74 Å (of which 1 Li is now 3.55 Å away), and lies 0.6 Å off the site, and one Br atom has moved 0.8 Å towards the defect's site. At a charge of +3, it has 4 Br at 2.53 to 2.67 Å, where Br had 1 Mg at 2.67 Å and 4 Li at 2.74 Å (of which 4 Li are now 3.87 to 3.92 Å away and 1 Mg is now 5.28 Å away), and lies 2.4 Å off the site.", "These energies put the crystal 2 meV per atom above its competing phases of other formulas, which is within the functional's error, so it is taken as level with them, which narrows the chemical potentials' range or fixes them.", "At a charge of 0 the defect can capture an electron from the conduction-band bottom, which frees 3.83 eV. The atoms then move, by 4.6 amu^½ Å in mass-weighted distance, and give 1.21 eV to phonons, so the emission peaks at 2.62 eV. Of that relaxation, 0.37 eV is the correction for the cell's size, mostly for the ions' polarisation beyond it. The motion and its forces are only those within the cell. By the forces that set off that motion, the phonons' mean energy is 30 meV, and so the Huang–Rhys factor is 41. That makes the band 0.45 eV wide at half its height in the cold, and 0.62 eV at 300 K. The two states' parabolas cross 1.4 eV up, which is the classical barrier to capture without light. Any error in HSE06's gap passes into these energies. Stiff modes rule the phonons' mean energy, so the Huang–Rhys factor is a lower bound. In our tests in GaN, this method's emission peaks were 0.15 to 0.9 eV too low.", "Br₂ is taken as no richer than at 1000 K and 1 bar, and all else is at 0 K. With the Fermi level less than 0.51 eV above the valence-band top, or less than 2.31 eV below the conduction-band bottom, its energy is below zero, so it would form until it had pushed the Fermi level back.", "By this method, the last hole at a charge of +3 is bound hardly more deeply, if at all, than one that traps itself in the perfect crystal, which gains 0.73 eV with its self-interaction avoided. So it may belong or pass to the host, and that charge may not be stable. At a charge of +3 it has moved so far that it is really an interstitial beside a vacancy. Only the nearest neighbours are listed, so longer bonds may be left out. HSE06 often makes so wide a gap too narrow, by a few tenths of an eV or, in the widest, by over 2 eV, so levels may lie further from one edge or both than is given, and one just inside the true gap may be missed. The edges' error also passes into the formation energies of charged states, and of those with a shallow or localised carrier.", "The remaining notes are on the crystal's structure and ground state.", "Learned potentials relaxed some other structures of this formula and put them higher, and DFT didn't calculate them, so one may still be lower."]}, "run_times": {"this_property": ["Our DFT code, r²SCAN single point (7 atoms, 54 k-points): 5 s on 4 vCPUs (Intel Xeon).", "Our DFT code, HSE06 single point with band energies (7 atoms, 45 k-points, bands at 1 k-point): 10 s on 16 vCPUs (Intel Xeon).", "Our DFT code, r²SCAN single point with band energies (7 atoms, 128 k-points, bands at 4 k-points): 6 s on 4 vCPUs (Intel Xeon).", "Our DFT code, r²SCAN DFPT Γ-point phonons, permittivity and Born charges with their ground state (7 atoms, 54 k-points, further k-points of its own for the field's response): 15 s on 16 vCPUs (AMD EPYC).", "pydefect, finite-size charge corrections, 20 runs: 2 to 3 s each on 4 vCPUs (AMD EPYC), summing to 47 s.", "Its runs, timed or not, include those on the perfect crystal, and any on an element, but not those behind its hull of competing phases."]}}